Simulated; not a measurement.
{"formula": "Ag5AuGa2", "space_group": "Immm", "property": "electric field gradients and quadrupole couplings", "method": {"name": "r²SCAN", "program": "dft", "known_error": "These runs use's own PAW data, which differ from the ground state's."}, "notes": ["The gradients are for atoms at rest. Vzz is the tensor's principal value of largest size. A coupling is the size of eQVzz/h, for the isotope's tabulated quadrupole moment Q (Stone, IAEA, INDC(NDS)-0833, 2021). A site's number counts its element's sites in the structure's order.", "Spin–orbit coupling is left out, which can move the gradients at and beside Au. In our tests it moved some heavy elements' by next to nothing, and Bi's in Bi₂Se₃ by over half."], "caution": "Some of these results are doubtful; see the notes after them.", "structure": {"cell": {"a": 2.898, "b": 8.977, "c": 10.465}, "sites": [["Ag", "2a", 0, 0, 0], ["Ag", "8l", 0, 0.2685, 0.3676], ["Au", "2d", 0.5, 0, 0.5], ["Ga", "4i", 0, 0, 0.2628]], "relaxed_in": "r²SCAN", "starting_structure": "a calculated one from the Alexandria database"}, "values": {"sites": {"Ag1": {"Vzz_1e21_V_per_m2": 2.86, "asymmetry": 0.71}, "Ag2": {"Vzz_1e21_V_per_m2": 2.42, "asymmetry": 0.79}, "Au": {"Vzz_1e21_V_per_m2": -11.5, "asymmetry": 0.26, "Vzz_axis": "along a (towards a neighbouring Au)", "isotope": "197Au", "quadrupole_coupling_size_MHz": 152, "highest_NQR_line_MHz": 76.7}, "Ga": {"Vzz_1e21_V_per_m2": 4.74, "asymmetry": 0.34, "isotope": "69Ga", "quadrupole_coupling_size_MHz": 19.6, "highest_NQR_line_MHz": 10.0}}}, "ground_state": {"method": "r²SCAN", "program": "dft", "energy_above_hull_meV_per_atom": 79, "magnetic_order": "none"}, "notes_on_the_results": {"notes": ["By Löwdin's projections in the DFT code, Au's d orbitals hold 9.71 electrons, and dxy + dx²−y² − (dxz + dyz)/2 − dz² is +0.01, with z along the axis of Vzz. These counts move charge from anions to cations, so they compare only between sites with like neighbours, and to about 0.03 electron. A positive imbalance makes Vzz more positive, but uneven p orbitals, which aren't counted, often outweigh it.", "The gradient at Au is less sure than the known error says. Those of linear gold(I) were 11 to 38% too small, and those of square-planar gold(III) up to 1.9 mm/s off, most of all where the measured one is near zero.", "At Ag1, Ag2 and Ga, a coarser mesh of k-points may change the gradient by up to a quarter, or by 0.04 × 10²¹ V/m² where it is small."]}, "run_times": {"this_property": ["r²SCAN single point with electric field gradients (8 atoms, 3,000 k-points): 53 s on 4 vCPUs (Intel Xeon).", "r²SCAN single point with electric field gradients on a coarser k-mesh as a check (8 atoms, 1,500 k-points): 26 s on 4 vCPUs (Intel Xeon).", "r²SCAN single point (8 atoms, 648 k-points): 33 s on 4 vCPUs (AMD EPYC).", "Together these used 7.5 vCPU-minutes."]}}